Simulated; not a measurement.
{"formula": "CsInP2Se7", "space_group": "C2", "property": "effective masses", "method": {"name": "r²SCAN+rVV10 without spin–orbit coupling or phonons, as the bare bands' conductivity masses, averaged over each edge's carriers at 300 K", "program": "The DFT code and BoltzTraP2 26.3.1", "known_error": "In our tests against HSE06 with spin–orbit coupling, r²SCAN's mean masses were 8% off for the electrons of 12 semiconductors and 13% off for the holes of nine, which were mostly too light."}, "notes": ["A carrier's mass is the harmonic mean over directions.", "The distance to the next band is the least at one k-point, among the states within 0.1 eV of the edge.", "Spin–orbit coupling on its heavy atoms can change the masses markedly.", "Coordinates of k are in the reciprocal axes of the conventional cell.", "The remaining notes are on the crystal's structure and ground state.", "The gap in r²SCAN+rVV10 is typically 20 to 30% too narrow, by our tests."], "caution": "Some of these results are doubtful; see the notes after them.", "structure": {"cell": {"a": 9.321, "b": 10.39, "c": 6.832, "beta": 98.56}, "sites": [["Cs", "2a", 0, 0, 0], ["In", "2b", 0, 0.5994, 0.5], ["P", "4c", 0.196, 0.2531, 0.5887], ["Se", "2b", 0, 0.1186, 0.5], ["Se", "4c", 0.1338, 0.4187, 0.7537], ["Se", "4c", 0.1639, 0.6334, 0.199], ["Se", "4c", 0.1991, 0.7835, 0.6723]], "relaxed_in": "r²SCAN+rVV10", "starting_structure": "a calculated one from the Open Quantum Materials Database"}, "values": {"electron_mass_mₑ": 1.0, "electron_masses_by_direction_mₑ": {"at 4° from [101]": 0.54, "at 21° from [10−1]": 1.2, "along b": 3.5}, "electron_density_of_states_mass_mₑ": 2.0, "effective_density_of_conduction_states_at_300_K_per_cm3": 7.3e+19, "conduction_bottom_at": "near k = (0.19, 0, −0.23)", "distance_to_the_next_conduction_band_eV": 0.28, "hole_mass_mₑ": 1.1, "hole_masses_by_direction_mₑ": {"along b": 0.6, "at 18° from the normal to the bc plane": 1.1, "at 18° from c": 11}, "hole_density_of_states_mass_mₑ": 2.7, "effective_density_of_valence_states_at_300_K_per_cm3": 1.1e+20, "valence_top_at": "Γ", "distance_to_the_next_valence_band_eV": 0.14}, "ground_state": {"method": "r²SCAN+rVV10", "program": "dft", "energy_above_hull_meV_per_atom": 25, "magnetic_order": "none"}, "notes_on_the_results": {"notes": ["The valence band comes within 0.02 eV of its top at a point near k = (0.19, 0, −0.23) too.", "With spin–orbit coupling the valence top is at a point near k = (0.17, 0, −0.19), so the holes' masses may differ from these."]}, "run_times": {"this_property": ["r²SCAN+rVV10 single point with band energies, 5 runs (11 atoms, 36 k-points): from 17 s to 55 s (both of those: bands at 320 k-points) on 16 vCPUs, summing to 2.2 min.", "r²SCAN+rVV10 single point with band energies (11 atoms, 36 k-points, bands at 2 k-points): 11 s on 4 vCPUs (AMD EPYC).", "BoltzTraP2, band interpolation and Boltzmann transport (11 atoms, 5 bands, 565 irreducible k-points): 5 s on 4 vCPUs (AMD EPYC).", "Together these used 37 vCPU-minutes."]}}